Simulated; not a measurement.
{"formula": "Gd3WO6Cl3", "space_group": "P6_3/m", "property": "relaxed structure and formation energy", "method": {"name": "r²SCAN", "program": "dft", "known_error": "On oxides and halides in our tests, it missed measured formation enthalpies by 0.07 eV per atom and volumes by 1% on average. Its competing phases and elements may have used any of our builds. Put on one zero, their energies agreed within 0.13 meV per atom in nine of ten, but about one magnetic run in fifty ended in another state."}, "notes": ["A learned potential took the relaxation's first steps, and DFT finished it. No distortion of lower symmetry was looked for, except any that an order of spins or orbitals brings, so the crystal may be unstable against one.", "The values with spin–orbit coupling rest on a further run, with no atom moved and the spins started along c. All the others leave it out.", "The hull is built from a list of measured and predicted phases of these elements, in the same method. Most of those were relaxed by a learned potential and then loosely by DFT, which in a few left the potential's cell as it was.", "In our tests the cohesive energies of 22 transition metals missed by 0.4 eV per atom on average, and a compound carries its elements' errors in proportion.", "Our list of phases has no other structure of this formula, so none was compared.", "The relaxed crystal is itself among the listed phases, one from the Materials Project.", "In a wide-gap oxide of Ti, V, Nb, Ta, Mo or W, the gap in r²SCAN is typically 0 to 15% below the measured edge of absorption, by our tests.", "r²SCAN can choose the wrong magnetic order, or give one to a crystal that really has none."], "caution": "Some of these results are doubtful; see the notes after them.", "structure": {"cell": {"a": 9.151, "c": 5.276}, "sites": [["Gd", "6h", 0.4058, 0.0892, 0.25], ["W", "2c", "1/3", "2/3", 0.25], ["O", "12i", 0.1585, 0.5239, 0.0161], ["Cl", "6h", 0.0487, 0.8072, 0.25]], "relaxed_in": "r²SCAN", "before_relaxation": {"source": "a calculated one from the Materials Project", "space_group": "P6_3/m", "cell": {"a": 9.221, "c": 5.333}, "sites": [["Gd", "6h", 0.405, 0.0903, 0.25], ["W", "2c", "1/3", "2/3", 0.25], ["O", "12i", 0.1566, 0.5218, 0.0141], ["Cl", "6h", 0.049, 0.8088, 0.25]]}}, "values": {"formation_energy_eV_per_atom": -3.086, "energy_above_hull_meV_per_atom": 0, "cohesive_energy_eV_per_atom": 6.24, "band_gap_eV": 3.2, "gap_is_direct": false, "least_direct_gap_eV": 3.23, "density_g_per_cm3": 7.45, "volume_Å3_per_atom": 14.72, "magnetic_order": "ferromagnetic", "kind_of_order_is_decided_in_this_method": false, "net_moment_μB_per_formula_unit": 21.0, "formation_energy_with_spin_orbit_eV_per_atom": -3.08, "band_gap_with_spin_orbit_eV": 3.19, "dimensions_of_bonding": 3, "is_polar": false, "nearest_neighbours_Å": {"W–O": 1.92, "Gd–O": 2.33, "Gd–Cl": 2.91}, "neighbours": {"Gd": "6 O (2 at 2.33, 2 at 2.44 and 2 at 2.61 Å) and 4 Cl (1 at 2.91, 2 at 2.97 and 1 at 2.98 Å)", "W": "6 O at 1.92 Å [WO₆ trigonal prism]", "O": "1 W at 1.92 Å and 3 Gd (1 at 2.33, 1 at 2.44 and 1 at 2.61 Å)", "Cl": "4 Gd (1 at 2.91, 2 at 2.97 and 1 at 2.98 Å)"}, "shortest_distances_of_other_pairs_Å": {"Gd–W": 3.51, "Gd–Gd": 3.93}, "lowest_mixture_of_other_formulas": [{"formula": "GdWO4Cl", "space_group": "C2/m", "share_of_atoms": 0.538, "formation_energy_eV_per_atom": -2.809, "structure_is_from": "the Materials Project"}, {"formula": "GdOCl", "space_group": "P4/nmm", "share_of_atoms": 0.462, "formation_energy_eV_per_atom": -3.379, "structure_is_from": "the Materials Project"}], "energy_above_that_mixture_meV_per_atom": -13}, "measured": ["Measured: optical gap 3.65 eV (powder, diffuse reflectance)."], "notes_on_the_results": {"notes": ["The lowest orders that were compared lie within 1 meV per magnetic atom of each other, so in this method the crystal would order only below about 10 K, if at all, unless other pairs of spins couple more strongly.", "Through its 6 O and 4 Cl, Gd shares faces with 4 Gd, edges with 4 Gd and 3 W, and corners with 4 Gd. Through its 6 O, W shares edges with 9 Gd.", "The formation energy is relative to ferromagnetic hcp Gd, bcc W, O₂ molecules and Cl₂ molecules.", "The magnetic order is undecided, since the lowest states are too close to rank with confidence.", "The band gap is indirect, from a point near k = (0.09, 0.33, 0) to Γ. Both edges of the gap belong to the majority spin. The least direct gap within one spin lies at a point near k = (0.02, 0.4, 0). Here k is in the reciprocal axes of the conventional cell."]}, "run_times": {"relaxation_and_ground_state": ["The learned potential PET-OMat, first guess at the structure, which DFT may not use (26 atoms): 7 s on 4 vCPUs (AMD EPYC).", "r²SCAN single point, 3 runs (26 atoms, spin-polarised): from 42 s to 87 s (both of those: 36 k-points, light settings) on 4 vCPUs (Intel Xeon), summing to 3.1 min.", "r²SCAN single point, 16 runs (spin-polarised): from 13 s (26 atoms, 4×4×4 k-mesh, light settings) to 2.7 min (26 atoms, 112 k-points) on 16 vCPUs, summing to 12 min.", "r²SCAN relaxation (26 atoms, 45 k-points, spin-polarised, 6 steps): 26 s on 16 vCPUs (Intel Xeon).", "r²SCAN single point with band energies, 4 runs (26 atoms, spin-polarised): from 19 s (36 k-points, bands at 14 k-points) to 56 s (112 k-points, bands at 25 k-points) on 16 vCPUs (Intel Xeon), summing to 2.6 min.", "r²SCAN+SOC single point with band energies (26 atoms, 36 k-points, bands at 14 k-points): 91 s on 16 vCPUs (Intel Xeon).", "Together these used 4.6 vCPU-hours."]}}